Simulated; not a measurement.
{"formula": "PtBr3", "space_group": "R-3", "property": "effective masses", "method": {"name": "r²SCAN+rVV10 without spin–orbit coupling or phonons, as the bare bands' conductivity masses, averaged over each edge's carriers at 300 K", "program": "The DFT code and BoltzTraP2 26.3.1"}, "notes": ["A carrier's mass is the harmonic mean over directions.", "The distance to the next band is the least at one k-point, among the states within 0.1 eV of the edge.", "Spin–orbit coupling on its heavy atoms can change the masses markedly.", "Coordinates of k are in the reciprocal axes of the conventional cell.", "The remaining notes are on the crystal's structure and ground state.", "In our tests on compounds of Rh, Ir, Pd, Pt or Au with oxygen or a halogen, the gap in r²SCAN+rVV10 was typically 30 to 50% narrower than HSE06's, which may itself be too wide."], "caution": "Some of these results are doubtful; see the notes after them.", "structure": {"cell": {"a": 22.231, "c": 9.041}, "sites": [["Pt", "18f", 0.0082, 0.0949, 0.159], ["Pt", "18f", 0.0273, 0.2988, 0.505], ["Br", "18f", 0.0082, 0.094, 0.6865], ["Br", "18f", 0.0212, 0.2019, 0.3537], ["Br", "18f", 0.0314, 0.3034, 0.0041], ["Br", "18f", 0.0354, 0.4868, 0.3237], ["Br", "18f", 0.052, 0.6011, 0.9943], ["Br", "18f", 0.0778, 0.8984, 0.9993]], "relaxed_in": "r²SCAN+rVV10", "starting_structure": "a measured one from the Crystallography Open Database"}, "values": {"electron_mass_mₑ": 3.3, "electron_masses_by_direction_mₑ": {"in the ab plane": 4.4, "along c": 2.2}, "electron_density_of_states_mass_mₑ": 3.5, "effective_density_of_conduction_states_at_300_K_per_cm3": 1.6e+20, "conduction_bottom_at": "near k = (0, 0, 0.54)", "distance_to_the_next_conduction_band_eV": 0.1, "hole_mass_mₑ": 12, "hole_masses_by_direction_mₑ": {"in the ab plane": 19, "along c": 6.4}, "hole_density_of_states_mass_mₑ": 11, "effective_density_of_valence_states_at_300_K_per_cm3": 9.2e+20, "valence_top_at": "zone-boundary point k = (0.5, 0.5, 0)", "distance_to_the_next_valence_band_eV": 0.0}, "ground_state": {"method": "r²SCAN+rVV10", "program": "dft", "energy_above_hull_meV_per_atom": 0, "magnetic_order": "none"}, "notes_on_the_results": {"notes": ["HSE06 puts the valence top at zone-boundary point k = (0.5, 0, 0.5), so the holes' masses may differ from these."], "on_the_method": {"known_error": "We have no test on bands as narrow as its electrons' and holes', whose masses depend strongly on the functional, and whose real carriers often hop as small polarons."}}, "run_times": {"this_property": ["r²SCAN+rVV10 single point with band energies, 6 runs (48 atoms, 7 k-points): from 8 s (bands at 2 k-points) to 4.5 min (bands at 320 k-points) on 16 vCPUs (AMD EPYC), summing to 11 min.", "BoltzTraP2, band interpolation and Boltzmann transport (48 atoms, 24 bands, 158 irreducible k-points): 5 s on 4 vCPUs (AMD EPYC).", "Together these used 2.8 vCPU-hours."]}}